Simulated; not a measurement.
{"formula": "Sn", "space_group": "I4_1/amd", "property": "dilute substitutional solute", "of": {"solute": "Sc"}, "method": {"name": "r²SCAN supercell, relaxed in a fixed cell and corrected for its strain", "program": "dft", "known_error": "In pure non-magnetic metals, plain r²SCAN missed 22 measured heats of solution by 0.13 eV on average and up to 0.5, 32 changes of volume by 0.6 Å³ and up to 3.8, with transition metals' the worst, and 18 bindings with a vacancy by 0.07 eV and up to 0.2, and all three heats at saturation were 0.3 to 0.7 eV too high."}, "notes": ["One atom of Sc took the place of one of Sn in a supercell of 48 atoms that repeats every 11.8 Å, and the atoms were relaxed in the fixed cell.", "No site between the atoms was calculated. Each relaxation kept its starting symmetry, so a lower form with less would have been missed. Zero-point motion and the entropy of vibrations are left out.", "The values leave out spin–orbit coupling.", "The remaining notes are on the crystal's structure and ground state.", "A real form can lie above another if it is made at high pressure or temperature. DFT can also misrank two forms, as r²SCAN puts rutile above anatase, and hcp Co above bcc.", "r²SCAN puts grey tin, the reference for Sn, about 0.1 eV per atom too far below white tin, the metal (against the real difference in Mehl et al., arXiv:2010.07168). So a metal's formation energy can be about 0.1 eV too high for each Sn atom, as our fit to measured intermetallics also finds, with a wide scatter. That changes its energy above the hull only where elemental Sn is a competing phase."], "caution": "The crystal's structure or ground state is in some doubt; see the notes after the results.", "values": {"replaces": "Sn", "heat_of_solution_from_its_element_eV": -0.48, "the_same_with_the_replaced_atom_put_in_its_reference_form_eV": -0.61, "heat_of_solution_at_saturation_eV": null, "change_of_volume_Å3_per_solute_atom": -3.2, "strongest_binding_with_a_neighbouring_vacancy_eV": 0.29}, "structure": {"origin_choice": 2, "cell": {"a": 5.881, "c": 3.19}, "sites": [["Sn", "4a", 0, 0.75, 0.125]], "relaxed_in": "r²SCAN", "starting_structure": "a measured one from the Crystallography Open Database"}, "ground_state": {"method": "r²SCAN", "program": "dft", "energy_above_hull_meV_per_atom": 126, "magnetic_order": "none"}, "notes_on_the_results": {"notes": ["Its heat of solution is −0.61 eV, counted from hcp Sc (space group P6_3/mmc, ferromagnetic in r²SCAN, unlike the real metal; the moments lower it by about 40 meV per atom). At saturation the heat is 0.81 eV, with a chemical potential, counted from the element at 0 K, of −1.42 eV for Sc, in equilibrium with solid ScSn₂ from the Materials Project. The higher that is, the less dissolves. The heats in these notes put the replaced atom in its element's reference form, which by this method lies 126 meV per atom below the host. That lowers them by as much, or by more where a compound sets one. The heat at saturation isn't settled for this form of the host, and is only for information.", "Relaxing moves the nearest atoms: 6 Sn by 0.02 Å inwards on average. By the cell's stress and the host's bulk modulus, each atom of Sc would shrink the crystal by 3.2 Å³, or 12% of a mean atom's volume. The Sc has next to no moment.", "Its binding energy with a vacancy of Sn at 3.05 Å is 0.29 eV, so they attract. There the Sc moves 1.14 Å towards the empty site, which is 37% of the way. With other neighbours it is −0.13 eV for Sn at 3.19 Å. Each is counted from the solute and the vacancy in cells of their own, with every cell corrected for its strain.", "The remaining notes are on the crystal's structure and ground state.", "Another structure of this formula, a measured one (COD 9008568) in space group Fd-3m, lies 126 meV per atom below the crystal."]}, "run_times": {"this_property": ["Choice of a supercell: 3 s on 16 vCPUs (Intel Xeon).", "r²SCAN single point, 3 runs (2 atoms, 3,000 k-points): 8 s each on 4 vCPUs (AMD EPYC), summing to 24 s.", "r²SCAN single point, 7 runs: from 44 s (48 atoms, 16 k-points, spin-polarised) to 2.6 min (47 atoms, 5×5×5 k-mesh) on 16 vCPUs (AMD EPYC), summing to 11 min.", "r²SCAN relaxation in a fixed cell, 8 runs (16 k-points): from 36 s (47 atoms, 4 steps) to 1.8 min (47 atoms, 10 steps) on 16 vCPUs (AMD EPYC), summing to 7.6 min.", "Together these used 4.9 vCPU-hours.", "Its runs, timed or not, include those on the perfect crystal, but not any shared ones behind its elements' energies and its competing phases."]}}